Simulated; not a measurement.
{"formula": "Mn2B", "space_group": "Fddd", "property": "electric field gradients and quadrupole couplings", "method": {"name": "r²SCAN", "program": "dft", "known_error": "In our tests on 74 crystals, none a known magnet or with a U, 83 quadrupole couplings lay typically 10% from the measured ones, but small ones can be far off, and in four salts with nearly degenerate d orbitals Fe's Mössbauer splittings were mostly 1.6 to 3 times too large."}, "notes": ["The gradients are for atoms at rest. Vzz is the tensor's principal value of largest size. A coupling is the size of eQVzz/h, for the isotope's tabulated quadrupole moment Q (Stone, IAEA, INDC(NDS)-0833, 2021). A site's number counts its element's sites in the structure's order.", "The gradients are those of the magnetic state, whose order, uneven filling of the orbitals or slight distortion can give a site a gradient or an asymmetry that the structure's symmetry forbids. Where it makes a site's atoms differ, the largest is given. An NQR line leaves out the hyperfine field of that order, which would split it.", "The remaining notes are on the crystal's structure and ground state.", "r²SCAN can give a metal moments that are too large, or that the real one lacks, and can choose the wrong order."], "caution": "Some of these results are doubtful; see the notes after them.", "structure": {"origin_choice": 2, "cell": {"a": 4.151, "b": 7.273, "c": 14.563}, "sites": [["Mn", "16f", 0.125, 0.2936, 0.125], ["Mn", "16g", 0.125, 0.125, 0.5436], ["B", "16g", 0.125, 0.125, 0.0003]], "relaxed_in": "r²SCAN", "starting_structure": "a calculated one from the Open Quantum Materials Database"}, "values": {"sites": {"Mn1": {"Vzz_1e21_V_per_m2": 1.79, "asymmetry": 0.47, "isotope": "55Mn", "quadrupole_coupling_size_MHz": 14.3, "highest_NQR_line_MHz": 4.12}, "Mn2": {"Vzz_1e21_V_per_m2": 2.27, "asymmetry": 0.94, "isotope": "55Mn", "quadrupole_coupling_size_MHz": 18.1, "highest_NQR_line_MHz": 4.83}, "B": {"Vzz_1e21_V_per_m2": 0.92, "asymmetry": 0.4, "Vzz_axis": "towards a neighbouring B", "isotope": "11B", "quadrupole_coupling_size_MHz": 0.9, "highest_NQR_line_MHz": 0.462}}}, "ground_state": {"method": "r²SCAN", "program": "dft", "energy_above_hull_meV_per_atom": 37, "magnetic_order": "antiferromagnetic"}, "notes_on_the_results": {"notes": ["By Löwdin's projections, B's p orbital along the axis of Vzz holds 0.80 electrons, and the two across it 1.03 each on average. These counts move charge from anions to cations, so they compare only between sites with like neighbours, and to about 0.03 electron. They can explain a change of tens of percent in a gradient, but no smaller one.", "At Mn1 and Mn2, a coarser mesh of k-points may change the gradient by up to a quarter, or by 0.04 × 10²¹ V/m² where it is small.", "Where the asymmetry is near 1, Vzz's sign and axis say little."]}, "run_times": {"this_property": ["r²SCAN single point with electric field gradients, 2 runs (12 atoms, spin-polarised): 76 s (768 k-points) and 78 s (1,620 k-points) on 16 vCPUs.", "r²SCAN single point (12 atoms, 768 k-points, spin-polarised): 46 s on 16 vCPUs (AMD EPYC).", "Together these used 53 vCPU-minutes."]}}